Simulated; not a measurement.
{"formula": "Ti2IrPdCu2In2", "space_group": "P-4m2", "property": "electric field gradients and quadrupole couplings", "method": {"name": "r²SCAN", "program": "our DFT code", "known_error": "These runs use's own PAW data, which differ from the ground state's."}, "notes": ["The gradients are for atoms at rest. Vzz is the tensor's principal value of largest size. A coupling is the size of eQVzz/h, for the isotope's tabulated quadrupole moment Q (Stone, IAEA, INDC(NDS)-0833, 2021). A site's number counts its element's sites in the structure's order.", "Spin–orbit coupling is left out, which can move the gradients at and beside Ir and In. In our tests it moved some heavy elements' by next to nothing, and Bi's in Bi₂Se₃ by over half."], "caution": "Some of these results are doubtful; see the notes after them.", "structure": {"cell": {"a": 4.435, "c": 6.35}, "sites": [["Ti", "2g", 0, 0.5, 0.2355], ["Ir", "1a", 0, 0, 0], ["Pd", "1c", 0.5, 0.5, 0.5], ["Cu", "1b", 0.5, 0.5, 0], ["Cu", "1d", 0, 0, 0.5], ["In", "2g", 0, 0.5, 0.7427]], "relaxed_in": "r²SCAN", "starting_structure": "a calculated one from the Open Quantum Materials Database"}, "values": {"sites": {"Ti": {"Vzz_1e21_V_per_m2": -1.92, "asymmetry": 0.85, "isotope": "49Ti", "quadrupole_coupling_size_MHz": 11.4, "highest_NQR_line_MHz": 2.26}, "Ir": {"Vzz_1e21_V_per_m2": -0.33, "asymmetry": 0.0, "Vzz_axis": "along c", "isotope": "191Ir", "quadrupole_coupling_size_MHz": 6.54, "highest_NQR_line_MHz": 3.27}, "Pd": {"Vzz_1e21_V_per_m2": -0.32, "asymmetry": 0.0, "isotope": "105Pd", "quadrupole_coupling_size_MHz": 5.14, "highest_NQR_line_MHz": 1.54}, "Cu1": {"Vzz_1e21_V_per_m2": 0.96, "asymmetry": 0.0, "isotope": "63Cu", "quadrupole_coupling_size_MHz": 5.08, "highest_NQR_line_MHz": 2.54}, "Cu2": {"Vzz_1e21_V_per_m2": -0.31, "asymmetry": 0.0, "isotope": "63Cu", "quadrupole_coupling_size_MHz": 1.66, "highest_NQR_line_MHz": 0.829}, "In": {"Vzz_1e21_V_per_m2": -1.73, "asymmetry": 0.81, "isotope": "115In", "quadrupole_coupling_size_MHz": 32.2, "highest_NQR_line_MHz": 5.07}}}, "ground_state": {"method": "r²SCAN", "program": "our DFT code", "energy_above_hull_meV_per_atom": 73, "magnetic_order": "none"}, "notes_on_the_results": {"notes": ["By Löwdin's projections in our DFT code, Ir's d orbitals hold 8.11 electrons, and dxy + dx²−y² − (dxz + dyz)/2 − dz² is −0.04, with z along the axis of Vzz. These counts move charge from anions to cations, so they compare only between sites with like neighbours, and to about 0.03 electron. A positive imbalance makes Vzz more positive, but uneven p orbitals, which aren't counted, often outweigh it.", "The gradient at Pd is what is left of large parts that cancel. In our repeats of gradients over 0.3 × 10²¹ V/m² that passed our other checks, our DFT code's and VASP's sizes differed by over a quarter at 3 of 36 sites of Pd.", "The gradient at Ir is less sure than the known error says.", "At Ti, Pd, Cu1, Cu2 and In, a coarser mesh of k-points may change the gradient by up to a quarter, or by 0.04 × 10²¹ V/m² where it is small.", "Where the asymmetry is near 1, Vzz's sign and axis say little."]}, "run_times": {"this_property": ["Our DFT code, r²SCAN single point with electric field gradients (8 atoms, 3,042 k-points): 2.0 min on 4 vCPUs (Intel Xeon).", "Our DFT code, r²SCAN single point with electric field gradients on a coarser k-mesh as a check (8 atoms, 1,372 k-points): 28 s on 4 vCPUs (Intel Xeon).", "Our DFT code, r²SCAN single point (8 atoms, 720 k-points): 48 s on 4 vCPUs (Intel Xeon).", "Together these used 13 vCPU-minutes."]}}